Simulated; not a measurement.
{"series": "added HX (0.8 per nm², or 1/9 for each (1×1) cell of the unreconstructed face), on bare α-MoO₃(010)", "what_changes": "the halogen X", "about": "These values are gathered from the members' own records, and the series may have further members that aren't given here. A pair of members is compared in the methods that have both. The methods disagree on it if two put it in opposite orders, each by more than any stated margin, and it's otherwise too close to tell if one is within that margin. Signs are counted likewise. A percentage is null where the mean size is within the margin. Agreement between methods doesn't show that they're right.", "quantities": [{"quantity": "the mean energy of HX(g) → HX(surface, split or whole), in eV", "methods_and_checks": ["r²SCAN+rVV10, on the lowest structures that a search on learned potentials and DFT's relaxations found. A mean or a change counts from the starting surface. RPBE, rev-vdW-DF2 and HSE06 are single points on the r²SCAN+rVV10 structures and lattice, and of those only rev-vdW-DF2 has dispersion. The cell keeps the untreated lattice, so a modified layer can be strained. Energies have no zero-point, thermal or spin–orbit terms, and none is a barrier. These values haven't been checked against measurements."], "members": [{"member": "F", "note": "The added atoms lie on the surface, and break none of its back bonds. Still whole: 1 of the 1 HF.", "r²SCAN+rVV10": -0.31, "RPBE": 0.14, "rev-vdW-DF2": -0.19, "HSE06": -0.06}, {"member": "Cl", "note": "The added atoms lie on the surface, and break none of its back bonds. Still whole: 1 of the 1 HCl.", "r²SCAN+rVV10": -0.19, "RPBE": 0.14, "rev-vdW-DF2": -0.14, "HSE06": 0.01}, {"member": "Br", "note": "The added atoms lie on the surface, and break none of its back bonds. Still whole: 1 of the 1 HBr. At least one group is held only by a long bond or hydrogen bond, which the counts of bonds, here and in the removals, can leave out.", "r²SCAN+rVV10": -0.19, "RPBE": 0.15, "rev-vdW-DF2": -0.14, "HSE06": 0.02}], "agreement": {"margin": 0.03, "all methods": {"on_each_member's_sign": {"agree": 0, "disagree": 3}, "on_each_pair's_order": {"agree": 0, "disagree": 0, "too_close_to_tell": 3}}, "RPBE against r²SCAN+rVV10": {"on_each_member's_sign": {"agree": 0, "disagree": 3}, "on_each_pair's_order": {"agree": 0, "disagree": 0, "too_close_to_tell": 3}, "mean_difference": 0.373, "mean_absolute_difference_as_percent_of_the_mean_size": 162.3, "mean_absolute_difference_in_changes_between_members_as_percent_of_their_mean_size": 100.0}, "rev-vdW-DF2 against r²SCAN+rVV10": {"on_each_member's_sign": {"agree": 3, "disagree": 0}, "on_each_pair's_order": {"agree": 2, "disagree": 0, "too_close_to_tell": 1}, "mean_difference": 0.0733, "mean_absolute_difference_as_percent_of_the_mean_size": 31.9, "mean_absolute_difference_in_changes_between_members_as_percent_of_their_mean_size": 58.3}, "HSE06 against r²SCAN+rVV10": {"on_each_member's_sign": {"agree": 1, "disagree": 0, "too_close_to_tell": 2}, "on_each_pair's_order": {"agree": 2, "disagree": 0, "too_close_to_tell": 1}, "mean_difference": 0.22, "mean_absolute_difference_as_percent_of_the_mean_size": 95.7, "mean_absolute_difference_in_changes_between_members_as_percent_of_their_mean_size": 41.7}}}, {"quantity": "the rise of the vacuum level over the slab's inside, in eV", "methods_and_checks": ["r²SCAN+rVV10, on the lowest structures that a search on learned potentials and DFT's relaxations found. A mean or a change counts from the starting surface. RPBE, rev-vdW-DF2 and HSE06 are single points on the r²SCAN+rVV10 structures and lattice, and of those only rev-vdW-DF2 has dispersion. The cell keeps the untreated lattice, so a modified layer can be strained. Energies have no zero-point, thermal or spin–orbit terms, and none is a barrier. These values haven't been checked against measurements."], "members": [{"member": "F", "r²SCAN+rVV10": -0.02, "RPBE": -0.02, "rev-vdW-DF2": -0.02, "HSE06": -0.02}, {"member": "Cl", "r²SCAN+rVV10": 0.02, "RPBE": 0.02, "rev-vdW-DF2": 0.01, "HSE06": 0.03}, {"member": "Br", "r²SCAN+rVV10": -0.06, "RPBE": -0.05, "rev-vdW-DF2": -0.07, "HSE06": -0.04}], "agreement": {"margin": 0.03, "all methods": {"on_each_member's_sign": {"agree": 1, "disagree": 0, "too_close_to_tell": 2}, "on_each_pair's_order": {"agree": 1, "disagree": 0, "too_close_to_tell": 2}}, "RPBE against r²SCAN+rVV10": {"on_each_member's_sign": {"agree": 1, "disagree": 0, "too_close_to_tell": 2}, "on_each_pair's_order": {"agree": 2, "disagree": 0, "too_close_to_tell": 1}, "mean_difference": 0.00333, "mean_absolute_difference_as_percent_of_the_mean_size": 10.0, "mean_absolute_difference_in_changes_between_members_as_percent_of_their_mean_size": 12.5}, "rev-vdW-DF2 against r²SCAN+rVV10": {"on_each_member's_sign": {"agree": 1, "disagree": 0, "too_close_to_tell": 2}, "on_each_pair's_order": {"agree": 2, "disagree": 0, "too_close_to_tell": 1}, "mean_difference": -0.00667, "mean_absolute_difference_as_percent_of_the_mean_size": 20.0, "mean_absolute_difference_in_changes_between_members_as_percent_of_their_mean_size": 12.5}, "HSE06 against r²SCAN+rVV10": {"on_each_member's_sign": {"agree": 1, "disagree": 0, "too_close_to_tell": 2}, "on_each_pair's_order": {"agree": 2, "disagree": 0, "too_close_to_tell": 1}, "mean_difference": 0.01, "mean_absolute_difference_as_percent_of_the_mean_size": 30.0, "mean_absolute_difference_in_changes_between_members_as_percent_of_their_mean_size": 25.0}}}]}